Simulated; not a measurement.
{"formula": "Pd4Ag2Au5", "space_group": "P-1", "property": "Bader charges", "method": {"name": "r²SCAN, with Bader's analysis of the density", "program": "our DFT code", "known_error": "In our tests on over 100 crystals, our DFT code's and VASP's mean charges of an element differed by 0.01 e in the median, and by about 0.3 e at most, in perchlorates, where our DFT code's match a calculation with all the electrons."}, "notes": ["Sites are numbered by element in the order of the structure's list, and are given only where an element's atoms differ by 0.05 e or more.", "A Bader charge is not an oxidation state: in a salt it's usually smaller, and in an alloy it also counts how the atoms share the space.", "Our own script averages the atoms' charges, and gives any maximum of the density on a bond between two like atoms of a non-metal or metalloid to those atoms.", "Electrons between the atoms, as in an electride, count as an atom's unless the density has a maximum there.", "The values leave out spin–orbit coupling."], "values": {"mean_charges_e": {"Pd": 0.02, "Ag": 0.24, "Au": -0.11}, "charges_of_unlike_sites_e": {"Au1": -0.11, "Au2": -0.08, "Au3": -0.15}, "mean_basin_volumes_Å3": {"Pd": 15.6, "Ag": 15.1, "Au": 17.7}}, "structure": {"cell": {"a": 4.938, "b": 4.967, "c": 7.527, "alpha": 89.65, "beta": 83.8, "gamma": 80.27}, "sites": [["Pd", "2i", 0.1845, 0.6352, 0.2717], ["Pd", "2i", 0.4563, 0.0904, 0.1826], ["Ag", "2i", 0.0869, 0.8176, 0.6369], ["Au", "1a", 0, 0, 0], ["Au", "2i", 0.276, 0.4496, 0.9097], ["Au", "2i", 0.3628, 0.272, 0.5456]], "relaxed_in": "r²SCAN", "starting_structure": "a calculated one from the Alexandria database"}, "ground_state": {"method": "r²SCAN", "program": "our DFT code", "energy_above_hull_meV_per_atom": 3, "magnetic_order": "none"}, "run_times": {"this_property": ["Our DFT code, r²SCAN single point with Bader charges (11 atoms, 540 k-points): 38 s on 16 vCPUs (AMD EPYC)."]}}